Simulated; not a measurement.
{"formula": "Cu3SbSe3", "space_group": "Pnma", "property": "point defect", "of": {"defect": "Te on Sb's site"}, "method": {"name": "r²SCAN supercell at one k-point, searched from several starting structures in PBEsol, corrected for its size, and set against HSE06's band edges", "program": "VASP 6.6.1, with our DFT code for the band edges and the permittivity, and pydefect 0.10.1 for the correction"}, "notes": ["Charges from +1 to −1 were calculated, in a supercell of 56 atoms whose images lie 10.5 Å apart. There, at one mean-value k-point, away from Γ, VASP relaxed 13 defect structures with PBEsol, and then, with r²SCAN, the best at each charge that the defect held. A relaxation stops, often at its first step in the second functional, once it is predicted to gain under 4 meV more in the first or 8 meV in the second, and that gain is counted. One that runs out of steps may have up to 50 meV left. The size correction (after Kumagai and Oba) uses a static permittivity of 12.2 to 18.9 by axis.", "Only the nearest neighbours are listed, so longer bonds may be left out.", "The remaining notes are on the crystal's structure and ground state.", "r²SCAN puts Cu's and Ag's filled d levels too high, so such a compound's gap is typically 0.6 to 1.1 eV too narrow, and can close."], "caution": "Some of these results are doubtful; see the notes after them.", "values": {"host_band_gap_eV": 1.32, "stable_charges": [1, -1], "further_charges_may_be_stable": true, "transition_levels": [{"charges": "+1/-1", "above_valence_band_eV": 0.48, "below_conduction_band_eV": 0.84}], "formation_energy_with_fermi_level_at_valence_band_top_eV": {"+1": 0.81, "-1": 1.76}, "formation_energy_with_fermi_level_in_mid_gap_eV": 1.11, "growth_for_these_energies": {"favours_the_defect": "most", "chemical_potentials_from_elements_at_0_K_eV": {"Te": -0.22, "Sb": -0.05}, "in_equilibrium_with": ["the phases into which the crystal would decompose, in its place", "elemental Cu", "solid Cu₃Se₂ from the Materials Project", "solid CuSbSe₂ from the Materials Project", "solid Cu₇Te₄ from OQMD"]}}, "structure": {"cell": {"a": 8.017, "b": 10.604, "c": 6.829}, "sites": [["Cu", "4c", 0.209, 0.25, 0.0532], ["Cu", "8d", 0.1034, 0.0508, 0.2269], ["Sb", "4c", 0.2472, 0.25, 0.6165], ["Se", "4c", 0.0089, 0.25, 0.3555], ["Se", "8d", 0.1576, 0.0598, 0.8449]], "relaxed_in": "r²SCAN", "starting_structure": "a measured one from the Crystallography Open Database"}, "ground_state": {"method": "r²SCAN", "program": "our DFT code", "energy_above_hull_meV_per_atom": 31, "magnetic_order": "none"}, "notes_on_the_results": {"notes": ["Aligned by the mean electrostatic potential, HSE06's valence-band top lies 0.57 eV below r²SCAN's, and its conduction-band bottom 0.02 eV above r²SCAN's, whose gap is 0.73 eV with the supercell's settings. These values leave out spin–orbit coupling, which narrows the ground state's gap by 0.03 eV. Unless it is said below, a deep level stays put while those edges move, so its depth changes by that edge's shift.", "The level (+1/−1) takes more than one electron at once, but there the charge 0 lies 0.02 eV higher, so near that a negative U isn't shown.", "At a charge of +1, it has 3 Se at 2.60 to 2.65 Å and 1 Cu at 2.99 Å, where Sb had 3 Se at 2.61 to 2.65 Å and 1 Cu at 3.00 Å. At a charge of −1, it has 3 Se at 2.73 to 2.78 Å, 1 Cu at 2.80 Å and 1 Sb at 3.32 Å, where Sb had 3 Se at 2.61 to 2.65 Å and 1 Cu at 3.00 Å, and lies 1.0 Å off the site.", "These energies put the crystal 31 meV per atom above its competing phases of other formulas, so it is taken as level with them, which narrows the chemical potentials' range or fixes them.", "At a charge of +1 the defect can capture an electron from the conduction-band bottom, which frees 0.82 eV. Its luminescence isn't settled, since its level (+1/0) turns on whether one of its orbitals moves with a band edge, which is in doubt, so these numbers are only for information. The atoms then move, by 10.5 amu^½ Å in mass-weighted distance, and give 0.37 eV to phonons, so the emission peaks at 0.45 eV. Of that relaxation, 0.03 eV is the correction for the cell's size, mostly for the ions' polarisation beyond it. The motion and its forces are only those within the cell. By the forces that set off that motion, the phonons' mean energy is 12 meV, and so the Huang–Rhys factor is 30. That makes the band 0.16 eV wide at half its height in the cold, and 0.33 eV at 300 K. The two states' parabolas cross 0.14 eV up, which is the classical barrier to capture without light. Any error in HSE06's gap passes into these energies. This capture is at the level (+1/0), 0.50 eV above the valence-band top and 0.82 eV below the conduction-band bottom. That isn't among the levels above, since the state at a charge of 0 misses being stable by 0.02 eV where it comes nearest. In that state, with one unpaired electron and 40% of the atoms' spin on two Se, one Te and two Cu, it has 3 Se at 2.74 to 2.78 Å and 2 Cu at 2.83 to 3.32 Å, where Sb had 3 Se at 2.61 to 2.65 Å and 1 Cu at 3.00 Å, and lies 0.8 Å off the site.", "These numbers aren't settled, and are only for information. With the Fermi level at the valence-band top, the formation energy came out at 1.30 eV at a charge of 0."], "on_the_method": {"known_error": "Twenty donors' levels were 0.15 eV from measured ones on average, but the seven deeper than 0.1 eV were 0.4 off and the worst 1.4; formation energies were 0.5 eV off for Schottky and Frenkel pairs, nearly all in halides, and a like calculation of neutral oxygen vacancies was 0.8 eV off."}}, "run_times": {"this_property": ["Our DFT code, HSE06 single point with band energies (28 atoms, 36 k-points, bands at 4 k-points): 9.9 min on 32 vCPUs (AMD EPYC).", "Our DFT code, r²SCAN single point with band energies (28 atoms, 54 k-points, bands at 4 k-points): 16 s on 16 vCPUs (AMD EPYC).", "Our DFT code, r²SCAN DFPT Γ-point phonons, permittivity and Born charges with their ground state (28 atoms, 54 k-points, further k-points of its own for the field's response): 7.7 min on 16 vCPUs (AMD EPYC).", "pydefect, finite-size charge corrections, 13 runs: 2 to 3 s each on 4 vCPUs (Intel Xeon), summing to 31 s.", "Its runs, timed or not, include those on the perfect crystal, and any on an element, but not those behind its hull of competing phases."]}}